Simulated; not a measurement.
{"material": "amorphous Ga₀.₈Tm₀.₂O₁.₅ on GaN", "family": "amorphous insulators on GaN and silicon carbide", "design": {"channel": "GaN", "host": "Ga", "guest": "Tm", "share": 0.2, "nitrogen": 0}, "what": "one periodic stack of amorphous Ga₀.₈Tm₀.₂O₁.₅ and GaN(0001), with two interfaces", "formula": "Ga160Tm10H18N120O84", "method": "Quenched from the melt with the learned potential PET-MAD, and partly relaxed in r²SCAN (our DFT code) with the channel's inner planes held. The barriers use this stack's line-up, HSE06 edges for the channel, and dielectric-dependent PBE0 edges for the vibrating glass. The channel is two mirrored halves, whose backs are capped with hydrogen and face each other across a gap.", "check_against_measurements": {"summary": "Barriers for holes were compared with 18 photoemission values from three groups, mostly of simple oxides on GaN. A change of insulator within one group's values was 0.63 eV off, against 1.03 eV for predicting no change, but among the metal oxides alone it was hardly better than predicting no change. Barriers for electrons failed the same check (1.6 eV off, no better than no change), and oxynitrides, the interface's own dipole and the other properties are unchecked.", "properties": {"barrier for holes": {"bar": "missed, with an error in a change of 0.63 eV, where 0.5 was allowed and predicting no change gives 1.03", "least_change_taken_as_resolved": "0.65 eV"}}, "failed": {"barrier for electrons": "an error in a change of 1.63 eV, against a bar of 0.50 and 1.60 for predicting no change"}}, "known_limit": "Against 12 measured cases on GaN and SiC, ten of this method's conduction edges were within about 0.8 eV, as often high as low. MgO's was about 3 eV too low, and that of an oxide of Al and Ti 1.5 eV too high. So a change in the barrier for electrons between insulators was no better than predicting none. Where our DFT code holds a lanthanide's 4f shell in the core, it uses pslibrary's PAW files with an added f projector. That projector was set by agreement with VASP, so a repeat in VASP isn't wholly independent.", "caveats": ["The learned potential treated Tm as Lu. DFT has Tm with its 4f shell in the core, so the edges leave out any 4f levels.", "By our own rule, a cell is partly crystallised if its cations' strongest Bragg peak is over half a perfect crystal's. Glassy ones have 0.15 to 0.4 of it, and some lie between.", "The hybrid's gaps of these glasses can miss those of real films by about 2 eV either way. Silica's is 9.9 eV against a measured 8.9 (Afanas'ev and Stesmans, 2000), and MgO's barriers on GaN are 2.3 eV for holes and 0.1 for electrons, against a measured 1.2 and 2.8 (Supardan and colleagues, 2019)."], "against_photoemission": "This very pair wasn't compared. In the check's Ga₂O₃ on GaN, the insulator's conduction edge over the channel's valence edge is 0.38 eV below one group's measured value, and the barrier for holes is within 0.1 eV of one group's measured value. This design may miss by another amount.", "quench_ps": 14.4, "partly_crystallised": false, "strongest_bragg_peak_of_the_cations": 0.196, "barriers_ev": {"electrons": 0.564, "holes": 1.187}, "r2scan_gap_at_one_k_point_ev": 2.267, "largest_force_left_ev_angstrom": 0.105, "structure_from_learned_potential": {"lattice_angstrom": [[9.567, 5.524, 0.0], [-9.567, 5.524, 0.0], [0.0, 0.0, 46.299]], "sites_fractional": [["Ga", 0.0001, 0.5048, 0.6067], ["Ga", 0.1691, 0.8386, 0.607], ["Ga", 0.0028, 0.0098, 0.6033], ["Ga", 0.1717, 0.3399, 0.6053], ["Ga", 0.3322, 0.6742, 0.6049], ["Ga", 0.3371, 0.1694, 0.6056], ["Ga", 0.501, 0.508, 0.6038], ["Ga", 0.6694, 0.8402, 0.6071], ["Ga", 0.5024, 0.006, 0.6048], ["Ga", 0.6692, 0.3475, 0.6043], ["Ga", 0.8417, 0.6809, 0.6039], ["Ga", 0.8328, 0.1737, 0.608], ["N", 0.1649, 0.67, 0.5919], ["N", 0.3351, 0.0028, 0.5919], ["N", 0.1733, 0.1747, 0.5915], ["N", 0.3354, 0.5086, 0.5915], ["N", 0.5013, 0.838, 0.5923], ["N", 0.4987, 0.3394, 0.5917], ["N", 0.6698, 0.6741, 0.5918], ["N", 0.8334, 0.0088, 0.5921], ["N", 0.6686, 0.1769, 0.5924], ["N", 0.8394, 0.5113, 0.5913], ["N", 0.0073, 0.844, 0.5913], ["N", 0.0013, 0.3373, 0.5937], ["Ga", 0.166, 0.6669, 0.55], ["Ga", 0.3331, 0.9998, 0.5499], ["Ga", 0.168, 0.1679, 0.5496], ["Ga", 0.3334, 0.5011, 0.5495], ["Ga", 0.5004, 0.8337, 0.55], ["Ga", 0.4995, 0.3336, 0.5495], ["Ga", 0.6672, 0.6681, 0.5497], ["Ga", 0.8327, 0.0012, 0.5501], ["Ga", 0.6674, 0.1679, 0.5501], ["Ga", 0.8348, 0.5016, 0.5495], ["Ga", 0.0016, 0.8346, 0.5495], ["Ga", 0.9996, 0.3334, 0.5506], ["N", 0.0, 0.5, 0.5361], ["N", 0.1667, 0.8333, 0.5361], ["N", 0.0, 0.0, 0.5361], ["N", 0.1667, 0.3333, 0.5361], ["N", 0.3333, 0.6667, 0.5361], ["N", 0.3333, 0.1667, 0.5361], ["N", 0.5, 0.5, 0.5361], ["N", 0.6667, 0.8333, 0.5361], ["N", 0.5, 0.0, 0.5361], ["N", 0.6667, 0.3333, 0.5361], ["N", 0.8333, 0.6667, 0.5361], ["N", 0.8333, 0.1667, 0.5361], ["Ga", 0.0, 0.5, 0.4938], ["Ga", 0.1667, 0.8333, 0.4938], ["Ga", 0.0, 0.0, 0.4938], ["Ga", 0.1667, 0.3333, 0.4938], ["Ga", 0.3333, 0.6667, 0.4938], ["Ga", 0.3333, 0.1667, 0.4938], ["Ga", 0.5, 0.5, 0.4938], ["Ga", 0.6667, 0.8333, 0.4938], ["Ga", 0.5, 0.0, 0.4938], ["Ga", 0.6667, 0.3333, 0.4938], ["Ga", 0.8333, 0.6667, 0.4938], ["Ga", 0.8333, 0.1667, 0.4938], ["N", 0.1667, 0.6667, 0.48], ["N", 0.3333, 1.0, 0.48], ["N", 0.1667, 0.1667, 0.48], ["N", 0.3333, 0.5, 0.48], ["N", 0.5, 0.8333, 0.48], ["N", 0.5, 0.3333, 0.48], ["N", 0.6667, 0.6667, 0.48], ["N", 0.8333, 1.0, 0.48], ["N", 0.6667, 0.1667, 0.48], ["N", 0.8333, 0.5, 0.48], ["N", 0.0, 0.8333, 0.48], ["N", 1.0, 0.3333, 0.48], ["Ga", 0.1667, 0.6667, 0.4377], ["Ga", 0.3333, 1.0, 0.4377], ["Ga", 0.1667, 0.1667, 0.4377], ["Ga", 0.3333, 0.5, 0.4377], ["Ga", 0.5, 0.8333, 0.4377], ["Ga", 0.5, 0.3333, 0.4377], ["Ga", 0.6667, 0.6667, 0.4377], ["Ga", 0.8333, 1.0, 0.4377], ["Ga", 0.6667, 0.1667, 0.4377], ["Ga", 0.8333, 0.5, 0.4377], ["Ga", 0.0, 0.8333, 0.4377], ["Ga", 1.0, 0.3333, 0.4377], ["N", 0.0, 0.5, 0.4239], ["N", 0.1667, 0.8333, 0.4239], ["N", 0.0, 0.0, 0.4239], ["N", 0.1667, 0.3333, 0.4239], ["N", 0.3333, 0.6667, 0.4239], ["N", 0.3333, 0.1667, 0.4239], ["N", 0.5, 0.5, 0.4239], ["N", 0.6667, 0.8333, 0.4239], ["N", 0.5, 0.0, 0.4239], ["N", 0.6667, 0.3333, 0.4239], ["N", 0.8333, 0.6667, 0.4239], ["N", 0.8333, 0.1667, 0.4239], ["Ga", 0.0, 0.5, 0.3816], ["Ga", 0.1667, 0.8333, 0.3816], ["Ga", 0.0, 0.0, 0.3816], ["Ga", 0.1667, 0.3333, 0.3816], ["Ga", 0.3333, 0.6667, 0.3816], ["Ga", 0.3333, 0.1667, 0.3816], ["Ga", 0.5, 0.5, 0.3816], ["Ga", 0.6667, 0.8333, 0.3816], ["Ga", 0.5, 0.0, 0.3816], ["Ga", 0.6667, 0.3333, 0.3816], ["Ga", 0.8333, 0.6667, 0.3816], ["Ga", 0.8333, 0.1667, 0.3816], ["N", 0.1667, 0.6667, 0.3678], ["N", 0.3333, 1.0, 0.3678], ["N", 0.1667, 0.1667, 0.3678], ["N", 0.3333, 0.5, 0.3678], ["N", 0.5, 0.8333, 0.3678], ["N", 0.5, 0.3333, 0.3678], ["N", 0.6667, 0.6667, 0.3678], ["N", 0.8333, 1.0, 0.3678], ["N", 0.6667, 0.1667, 0.3678], ["N", 0.8333, 0.5, 0.3678], ["N", 0.0, 0.8333, 0.3678], ["N", 1.0, 0.3333, 0.3678], ["H", 0.3333, 1.0, 0.3458], ["H", 0.1667, 0.1667, 0.3458], ["H", 0.3333, 0.5, 0.3458], ["H", 0.5, 0.8333, 0.3458], ["H", 0.6667, 0.6667, 0.3458], ["H", 0.6667, 0.1667, 0.3458], ["H", 0.8333, 0.5, 0.3458], ["H", 0.0, 0.8333, 0.3458], ["H", 1.0, 0.3333, 0.3458], ["Ga", 0.9974, 0.4955, 0.0002], ["Ga", 0.1597, 0.8252, 0.9982], ["Ga", 0.0013, 0.9978, 0.0016], ["Ga", 0.1573, 0.3248, 0.0005], ["Ga", 0.3264, 0.6582, 0.9988], ["Ga", 0.3319, 0.1579, 0.9992], ["Ga", 0.4905, 0.4915, 0.0012], ["Ga", 0.6652, 0.8233, 0.0027], ["Ga", 0.494, 0.992, 0.9985], ["Ga", 0.6626, 0.3284, 0.0003], ["Ga", 0.8287, 0.6591, 0.0009], ["Ga", 0.8274, 0.1576, 0.9997], ["N", 0.1628, 0.663, 0.0135], ["N", 0.3273, 0.9891, 0.0129], ["N", 0.1695, 0.1642, 0.0144], ["N", 0.3254, 0.4936, 0.0142], ["N", 0.496, 0.8259, 0.013], ["N", 0.4966, 0.3269, 0.0141], ["N", 0.6613, 0.6556, 0.0146], ["N", 0.8316, 0.9937, 0.0147], ["N", 0.6601, 0.1599, 0.0128], ["N", 0.8298, 0.4936, 0.0139], ["N", 0.9958, 0.8264, 0.0136], ["N", 0.9905, 0.3268, 0.014], ["Ga", 0.1666, 0.6667, 0.0557], ["Ga", 0.3325, 0.9985, 0.0555], ["Ga", 0.1681, 0.1671, 0.0562], ["Ga", 0.3322, 0.4996, 0.0561], ["Ga", 0.4987, 0.8323, 0.0556], ["Ga", 0.4995, 0.3323, 0.0561], ["Ga", 0.6661, 0.6649, 0.0567], ["Ga", 0.8336, 0.9999, 0.0565], ["Ga", 0.6658, 0.1657, 0.0556], ["Ga", 0.8331, 0.499, 0.0561], ["Ga", 0.0002, 0.8325, 0.056], ["Ga", 0.9988, 0.3327, 0.0561], ["N", 0.0, 0.5, 0.0699], ["N", 0.1667, 0.8333, 0.0699], ["N", 0.0, 0.0, 0.0699], ["N", 0.1667, 0.3333, 0.0699], ["N", 0.3333, 0.6667, 0.0699], ["N", 0.3333, 0.1667, 0.0699], ["N", 0.5, 0.5, 0.0699], ["N", 0.6667, 0.8333, 0.0699], ["N", 0.5, 0.0, 0.0699], ["N", 0.6667, 0.3333, 0.0699], ["N", 0.8333, 0.6667, 0.0699], ["N", 0.8333, 0.1667, 0.0699], ["Ga", 0.0, 0.5, 0.1122], ["Ga", 0.1667, 0.8333, 0.1122], ["Ga", 0.0, 0.0, 0.1122], ["Ga", 0.1667, 0.3333, 0.1122], ["Ga", 0.3333, 0.6667, 0.1122], ["Ga", 0.3333, 0.1667, 0.1122], ["Ga", 0.5, 0.5, 0.1122], ["Ga", 0.6667, 0.8333, 0.1122], ["Ga", 0.5, 0.0, 0.1122], ["Ga", 0.6667, 0.3333, 0.1122], ["Ga", 0.8333, 0.6667, 0.1122], ["Ga", 0.8333, 0.1667, 0.1122], ["N", 0.1667, 0.6667, 0.126], ["N", 0.3333, 1.0, 0.126], ["N", 0.1667, 0.1667, 0.126], ["N", 0.3333, 0.5, 0.126], ["N", 0.5, 0.8333, 0.126], ["N", 0.5, 0.3333, 0.126], ["N", 0.6667, 0.6667, 0.126], ["N", 0.8333, 1.0, 0.126], ["N", 0.6667, 0.1667, 0.126], ["N", 0.8333, 0.5, 0.126], ["N", 0.0, 0.8333, 0.126], ["N", 1.0, 0.3333, 0.126], ["Ga", 0.1667, 0.6667, 0.1683], ["Ga", 0.3333, 1.0, 0.1683], ["Ga", 0.1667, 0.1667, 0.1683], ["Ga", 0.3333, 0.5, 0.1683], ["Ga", 0.5, 0.8333, 0.1683], ["Ga", 0.5, 0.3333, 0.1683], ["Ga", 0.6667, 0.6667, 0.1683], ["Ga", 0.8333, 1.0, 0.1683], ["Ga", 0.6667, 0.1667, 0.1683], ["Ga", 0.8333, 0.5, 0.1683], ["Ga", 0.0, 0.8333, 0.1683], ["Ga", 1.0, 0.3333, 0.1683], ["N", 0.0, 0.5, 0.1821], ["N", 0.1667, 0.8333, 0.1821], ["N", 0.0, 0.0, 0.1821], ["N", 0.1667, 0.3333, 0.1821], ["N", 0.3333, 0.6667, 0.1821], ["N", 0.3333, 0.1667, 0.1821], ["N", 0.5, 0.5, 0.1821], ["N", 0.6667, 0.8333, 0.1821], ["N", 0.5, 0.0, 0.1821], ["N", 0.6667, 0.3333, 0.1821], ["N", 0.8333, 0.6667, 0.1821], ["N", 0.8333, 0.1667, 0.1821], ["Ga", 0.0, 0.5, 0.2244], ["Ga", 0.1667, 0.8333, 0.2244], ["Ga", 0.0, 0.0, 0.2244], ["Ga", 0.1667, 0.3333, 0.2244], ["Ga", 0.3333, 0.6667, 0.2244], ["Ga", 0.3333, 0.1667, 0.2244], ["Ga", 0.5, 0.5, 0.2244], ["Ga", 0.6667, 0.8333, 0.2244], ["Ga", 0.5, 0.0, 0.2244], ["Ga", 0.6667, 0.3333, 0.2244], ["Ga", 0.8333, 0.6667, 0.2244], ["Ga", 0.8333, 0.1667, 0.2244], ["N", 0.1667, 0.6667, 0.2382], ["N", 0.3333, 1.0, 0.2382], ["N", 0.1667, 0.1667, 0.2382], ["N", 0.3333, 0.5, 0.2382], ["N", 0.5, 0.8333, 0.2382], ["N", 0.5, 0.3333, 0.2382], ["N", 0.6667, 0.6667, 0.2382], ["N", 0.8333, 1.0, 0.2382], ["N", 0.6667, 0.1667, 0.2382], ["N", 0.8333, 0.5, 0.2382], ["N", 0.0, 0.8333, 0.2382], ["N", 1.0, 0.3333, 0.2382], ["H", 0.3333, 1.0, 0.2602], ["H", 0.1667, 0.1667, 0.2602], ["H", 0.3333, 0.5, 0.2602], ["H", 0.5, 0.8333, 0.2602], ["H", 0.6667, 0.6667, 0.2602], ["H", 0.6667, 0.1667, 0.2602], ["H", 0.8333, 0.5, 0.2602], ["H", 0.0, 0.8333, 0.2602], ["H", 1.0, 0.3333, 0.2602], ["O", 0.7125, 0.5939, 0.795], ["O", 0.8048, 0.1146, 0.9608], ["O", 0.1463, 0.0621, 0.8011], ["O", 0.8742, 0.2059, 0.8991], ["O", 0.5134, 0.0092, 0.6452], ["O", 0.0165, 0.0286, 0.6425], ["O", 0.1789, 0.5505, 0.8543], ["Ga", 0.4067, 0.8348, 0.7801], ["Ga", 0.2556, 0.3526, 0.7231], ["O", 0.8709, 0.3881, 0.8516], ["Ga", 0.8277, 0.4939, 0.9425], ["O", 0.1649, 0.2508, 0.9081], ["Ga", 0.0001, 0.3716, 0.8802], ["O", 0.4448, 0.3415, 0.9095], ["O", 0.5848, 0.2302, 0.69], ["O", 0.6078, 0.4577, 0.7423], ["Ga", 0.567, 0.811, 0.8388], ["O", 0.2162, 0.2087, 0.7498], ["O", 0.3715, 0.4006, 0.859], ["Ga", 0.508, 0.5133, 0.8868], ["Ga", 0.2273, 0.4973, 0.7824], ["Ga", 0.1723, 0.9223, 0.7857], ["Ga", 0.0068, 0.5413, 0.7314], ["Ga", 0.5105, 0.0168, 0.7274], ["O", 0.8036, 0.1823, 0.6484], ["Tm", 0.8626, 0.2532, 0.754], ["O", 0.83, 0.9169, 0.8018], ["Tm", 0.0275, 0.0255, 0.7314], ["O", 0.8525, 0.1734, 0.8017], ["O", 0.8323, 0.8019, 0.7462], ["O", 0.6837, 0.4035, 0.6423], ["O", 0.6014, 0.7135, 0.7183], ["O", 0.1185, 0.6769, 0.7026], ["O", 0.3041, 0.6516, 0.6455], ["Ga", 0.2711, 0.2359, 0.787], ["Ga", 0.2339, 0.4189, 0.8399], ["Ga", 0.4914, 0.326, 0.9467], ["Ga", 0.2429, 0.7147, 0.8328], ["Ga", 0.7285, 0.9916, 0.7851], ["O", 0.4824, 0.1599, 0.7444], ["O", 0.6793, 0.9239, 0.9096], ["O", 0.8189, 0.6466, 0.9601], ["Tm", 0.9939, 0.1044, 0.8254], ["O", 0.8681, 0.6781, 0.8588], ["O", 0.6779, 0.6258, 0.9052], ["Ga", 0.7318, 0.6357, 0.7256], ["Ga", 0.8006, 0.4983, 0.8703], ["O", 0.0618, 0.281, 0.8543], ["Ga", 0.6678, 0.0043, 0.662], ["O", 0.6639, 0.8052, 0.9623], ["O", 0.2868, 0.621, 0.9601], ["O", 0.7499, 0.5573, 0.6927], ["O", 0.3063, 0.5293, 0.698], ["Ga", 0.0739, 0.916, 0.9371], ["Ga", 0.4176, 0.6548, 0.7262], ["Ga", 0.9289, 0.8763, 0.666], ["O", 0.4079, 0.7874, 0.8553], ["O", 0.5561, 0.1036, 0.8889], ["O", 0.6227, 0.0637, 0.7642], ["O", 0.0037, 0.783, 0.8008], ["Tm", 0.2808, 0.4429, 0.9343], ["O", 0.3764, 0.1499, 0.9605], ["O", 0.7262, 0.9742, 0.8531], ["O", 0.1399, 0.9098, 0.7461], ["Ga", 0.7828, 0.2743, 0.8206], ["O", 0.8609, 0.9337, 0.6952], ["Ga", 0.0252, 0.8202, 0.8418], ["O", 0.3748, 0.314, 0.6995], ["O", 0.2707, 0.7727, 0.9104], ["O", 0.8792, 0.3673, 0.7155], ["Ga", 0.3444, 0.519, 0.6604], ["O", 0.1495, 0.8162, 0.9566], ["Ga", 0.6756, 0.5539, 0.6582], ["O", 0.4603, 0.4632, 0.9618], ["O", 0.9879, 0.9551, 0.855], ["Ga", 0.1547, 0.6425, 0.939], ["Ga", 0.1806, 0.8677, 0.7104], ["Ga", 0.3017, 0.656, 0.8865], ["O", 0.2454, 0.6783, 0.7934], ["O", 0.5579, 0.8459, 0.7995], ["O", 0.8636, 0.4852, 0.9053], ["O", 0.665, 0.3515, 0.959], ["O", 0.0956, 0.9523, 0.691], ["O", 0.3587, 0.9689, 0.7888], ["Ga", 0.4388, 0.0925, 0.6679], ["Ga", 0.5133, 0.3009, 0.7185], ["O", 0.1617, 0.3131, 0.8012], ["Tm", 0.3819, 0.9883, 0.9215], ["O", 0.1692, 0.8224, 0.6462], ["O", 0.8371, 0.0433, 0.748], ["O", 0.3706, 0.5403, 0.8118], ["O", 0.836, 0.714, 0.6439], ["Ga", 0.7043, 0.0673, 0.885], ["O", 0.3448, 0.1543, 0.6456], ["O", 0.454, 0.2898, 0.7964], ["O", 0.1923, 0.8368, 0.8427], ["O", 0.4993, 0.9692, 0.9581], ["O", 0.9895, 0.5194, 0.9602], ["O", 0.2142, 0.0209, 0.9119], ["O", 0.3334, 0.1351, 0.8604], ["O", 0.3363, 0.5034, 0.7511], ["O", 0.1305, 0.4969, 0.9091], ["Ga", 0.7443, 0.7326, 0.9378], ["O", 0.5909, 0.1621, 0.8249], ["O", 0.9053, 0.8711, 0.9182], ["O", 0.6078, 0.6756, 0.8508], ["O", 0.3649, 0.9674, 0.699], ["O", 0.1149, 0.3044, 0.9622], ["O", 0.6167, 0.3999, 0.8578], ["O", 0.4135, 0.5968, 0.9025], ["Ga", 0.5161, 0.1978, 0.8586], ["Tm", 0.1853, 0.1758, 0.6699], ["Ga", 0.5176, 0.1582, 0.7855], ["Ga", 0.2736, 0.1936, 0.8905], ["Ga", 0.7412, 0.4816, 0.7703], ["Tm", 0.8036, 0.3537, 0.6728], ["O", 0.0618, 0.4502, 0.7592], ["O", 0.4165, 0.814, 0.7404], ["Ga", 0.8457, 0.7751, 0.7856], ["Tm", 0.5306, 0.4874, 0.8229], ["O", 0.8915, 0.5974, 0.7474], ["O", 0.9942, 0.5048, 0.6475], ["Tm", 0.98, 0.1435, 0.9333], ["O", 0.2128, 0.3503, 0.6444], ["O", 0.6405, 0.9995, 0.7024], ["O", 0.7492, 0.3319, 0.7834], ["O", 0.5099, 0.5371, 0.6449], ["Ga", 0.7246, 0.9045, 0.7201], ["Ga", 0.6503, 0.9543, 0.9467], ["O", 0.6782, 0.8616, 0.6462], ["Ga", 0.1499, 0.6633, 0.6617], ["O", 0.0896, 0.2191, 0.7054], ["O", 0.028, 0.0131, 0.9627], ["Tm", 0.7937, 0.82, 0.8764]]}, "structure_after_r2scan": {"lattice_angstrom": [[9.567, 5.524, 0.0], [-9.567, 5.524, 0.0], [0.0, 0.0, 46.299]], "sites_fractional": [["Ga", 0.0005, 0.5039, 0.6069], ["Ga", 0.1645, 0.8363, 0.6069], ["Ga", 0.0035, 0.008, 0.6044], ["Ga", 0.1727, 0.3394, 0.6059], ["Ga", 0.3332, 0.6744, 0.6054], ["Ga", 0.3373, 0.1679, 0.6064], ["Ga", 0.5017, 0.5067, 0.6045], ["Ga", 0.6694, 0.8381, 0.6073], ["Ga", 0.5022, 0.0048, 0.605], ["Ga", 0.669, 0.3457, 0.6046], ["Ga", 0.8408, 0.6783, 0.604], ["Ga", 0.8331, 0.1733, 0.6078], ["N", 0.1656, 0.6703, 0.5923], ["N", 0.3331, 0.0002, 0.5924], ["N", 0.1737, 0.1741, 0.5919], ["N", 0.3361, 0.5086, 0.592], ["N", 0.5015, 0.8375, 0.5922], ["N", 0.4984, 0.3379, 0.5918], ["N", 0.6694, 0.6725, 0.5918], ["N", 0.8349, 0.0079, 0.5927], ["N", 0.6683, 0.1756, 0.5923], ["N", 0.8397, 0.5095, 0.5913], ["N", 0.0053, 0.8424, 0.5909], ["N", 0.0025, 0.337, 0.5936], ["Ga", 0.1662, 0.6671, 0.5502], ["Ga", 0.3328, 0.9996, 0.5502], ["Ga", 0.1681, 0.1678, 0.55], ["Ga", 0.3336, 0.5011, 0.5498], ["Ga", 0.5003, 0.8336, 0.5501], ["Ga", 0.4993, 0.3335, 0.5498], ["Ga", 0.6671, 0.6679, 0.5498], ["Ga", 0.8332, 0.0012, 0.5504], ["Ga", 0.6673, 0.1678, 0.5501], ["Ga", 0.8348, 0.5014, 0.5496], ["Ga", 0.0012, 0.8345, 0.5494], ["Ga", 0.9999, 0.3334, 0.5507], ["N", 0.0, 0.5, 0.5361], ["N", 0.1667, 0.8333, 0.5361], ["N", 0.0, 0.0, 0.5361], ["N", 0.1667, 0.3333, 0.5361], ["N", 0.3333, 0.6667, 0.5361], ["N", 0.3333, 0.1667, 0.5361], ["N", 0.5, 0.5, 0.5361], ["N", 0.6667, 0.8333, 0.5361], ["N", 0.5, 0.0, 0.5361], ["N", 0.6667, 0.3333, 0.5361], ["N", 0.8333, 0.6667, 0.5361], ["N", 0.8333, 0.1667, 0.5361], ["Ga", 0.0, 0.5, 0.4938], ["Ga", 0.1667, 0.8333, 0.4938], ["Ga", 0.0, 0.0, 0.4938], ["Ga", 0.1667, 0.3333, 0.4938], ["Ga", 0.3333, 0.6667, 0.4938], ["Ga", 0.3333, 0.1667, 0.4938], ["Ga", 0.5, 0.5, 0.4938], ["Ga", 0.6667, 0.8333, 0.4938], ["Ga", 0.5, 0.0, 0.4938], ["Ga", 0.6667, 0.3333, 0.4938], ["Ga", 0.8333, 0.6667, 0.4938], ["Ga", 0.8333, 0.1667, 0.4938], ["N", 0.1667, 0.6667, 0.48], ["N", 0.3333, 1.0, 0.48], ["N", 0.1667, 0.1667, 0.48], ["N", 0.3333, 0.5, 0.48], ["N", 0.5, 0.8333, 0.48], ["N", 0.5, 0.3333, 0.48], ["N", 0.6667, 0.6667, 0.48], ["N", 0.8333, 1.0, 0.48], ["N", 0.6667, 0.1667, 0.48], ["N", 0.8333, 0.5, 0.48], ["N", 0.0, 0.8333, 0.48], ["N", 1.0, 0.3333, 0.48], ["Ga", 0.1667, 0.6667, 0.4377], ["Ga", 0.3333, 1.0, 0.4377], ["Ga", 0.1667, 0.1667, 0.4377], ["Ga", 0.3333, 0.5, 0.4377], ["Ga", 0.5, 0.8333, 0.4377], ["Ga", 0.5, 0.3333, 0.4377], ["Ga", 0.6667, 0.6667, 0.4377], ["Ga", 0.8333, 1.0, 0.4377], ["Ga", 0.6667, 0.1667, 0.4377], ["Ga", 0.8333, 0.5, 0.4377], ["Ga", 0.0, 0.8333, 0.4377], ["Ga", 1.0, 0.3333, 0.4377], ["N", 0.0, 0.5, 0.4239], ["N", 0.1667, 0.8333, 0.4239], ["N", 0.0, 0.0, 0.4239], ["N", 0.1667, 0.3333, 0.4239], ["N", 0.3333, 0.6667, 0.4239], ["N", 0.3333, 0.1667, 0.4239], ["N", 0.5, 0.5, 0.4239], ["N", 0.6667, 0.8333, 0.4239], ["N", 0.5, 0.0, 0.4239], ["N", 0.6667, 0.3333, 0.4239], ["N", 0.8333, 0.6667, 0.4239], ["N", 0.8333, 0.1667, 0.4239], ["Ga", 0.0, 0.5, 0.3816], ["Ga", 0.1667, 0.8333, 0.3816], ["Ga", 0.0, 0.0, 0.3816], ["Ga", 0.1667, 0.3333, 0.3816], ["Ga", 0.3333, 0.6667, 0.3816], ["Ga", 0.3333, 0.1667, 0.3816], ["Ga", 0.5, 0.5, 0.3816], ["Ga", 0.6667, 0.8333, 0.3816], ["Ga", 0.5, 0.0, 0.3816], ["Ga", 0.6667, 0.3333, 0.3816], ["Ga", 0.8333, 0.6667, 0.3816], ["Ga", 0.8333, 0.1667, 0.3816], ["N", 0.1667, 0.6667, 0.3678], ["N", 0.3333, 1.0, 0.3678], ["N", 0.1667, 0.1667, 0.3678], ["N", 0.3333, 0.5, 0.3678], ["N", 0.5, 0.8333, 0.3678], ["N", 0.5, 0.3333, 0.3678], ["N", 0.6667, 0.6667, 0.3678], ["N", 0.8333, 1.0, 0.3678], ["N", 0.6667, 0.1667, 0.3678], ["N", 0.8333, 0.5, 0.3678], ["N", 0.0, 0.8333, 0.3678], ["N", 1.0, 0.3333, 0.3678], ["H", 0.3333, 1.0, 0.3458], ["H", 0.1667, 0.1667, 0.3458], ["H", 0.3333, 0.5, 0.3458], ["H", 0.5, 0.8333, 0.3458], ["H", 0.6667, 0.6667, 0.3458], ["H", 0.6667, 0.1667, 0.3458], ["H", 0.8333, 0.5, 0.3458], ["H", 0.0, 0.8333, 0.3458], ["H", 1.0, 0.3333, 0.3458], ["Ga", 0.9998, 0.4963, 0.0001], ["Ga", 0.1614, 0.8249, 0.9987], ["Ga", 0.0029, 0.9979, 0.0024], ["Ga", 0.1596, 0.3252, 0.0007], ["Ga", 0.3287, 0.6591, 0.9989], ["Ga", 0.334, 0.1599, 0.999], ["Ga", 0.4936, 0.4934, 0.0018], ["Ga", 0.6664, 0.8246, 0.0025], ["Ga", 0.4951, 0.9937, 0.9966], ["Ga", 0.6655, 0.3294, 0.0006], ["Ga", 0.8306, 0.6597, 0.0011], ["Ga", 0.8292, 0.1578, 0.9995], ["N", 0.165, 0.663, 0.0138], ["N", 0.3296, 0.9903, 0.0125], ["N", 0.1714, 0.1651, 0.0147], ["N", 0.3275, 0.4945, 0.0144], ["N", 0.4977, 0.8284, 0.0125], ["N", 0.4993, 0.3282, 0.0144], ["N", 0.664, 0.6579, 0.0148], ["N", 0.8329, 0.9941, 0.0148], ["N", 0.6614, 0.1597, 0.0124], ["N", 0.8325, 0.4947, 0.0141], ["N", 0.9977, 0.8264, 0.014], ["N", 0.9924, 0.3271, 0.0139], ["Ga", 0.1667, 0.6666, 0.0557], ["Ga", 0.3331, 0.9986, 0.0551], ["Ga", 0.1685, 0.1674, 0.0563], ["Ga", 0.3322, 0.4996, 0.0561], ["Ga", 0.4988, 0.833, 0.0553], ["Ga", 0.4997, 0.3323, 0.0561], ["Ga", 0.6665, 0.6654, 0.0567], ["Ga", 0.8336, 0.9999, 0.0565], ["Ga", 0.6656, 0.1652, 0.0552], ["Ga", 0.8334, 0.4992, 0.0561], ["Ga", 0.0003, 0.8323, 0.0561], ["Ga", 0.9988, 0.3327, 0.0559], ["N", 0.0, 0.5, 0.0699], ["N", 0.1667, 0.8333, 0.0699], ["N", 0.0, 0.0, 0.0699], ["N", 0.1667, 0.3333, 0.0699], ["N", 0.3333, 0.6667, 0.0699], ["N", 0.3333, 0.1667, 0.0699], ["N", 0.5, 0.5, 0.0699], ["N", 0.6667, 0.8333, 0.0699], ["N", 0.5, 0.0, 0.0699], ["N", 0.6667, 0.3333, 0.0699], ["N", 0.8333, 0.6667, 0.0699], ["N", 0.8333, 0.1667, 0.0699], ["Ga", 0.0, 0.5, 0.1122], ["Ga", 0.1667, 0.8333, 0.1122], ["Ga", 0.0, 0.0, 0.1122], ["Ga", 0.1667, 0.3333, 0.1122], ["Ga", 0.3333, 0.6667, 0.1122], ["Ga", 0.3333, 0.1667, 0.1122], ["Ga", 0.5, 0.5, 0.1122], ["Ga", 0.6667, 0.8333, 0.1122], ["Ga", 0.5, 0.0, 0.1122], ["Ga", 0.6667, 0.3333, 0.1122], ["Ga", 0.8333, 0.6667, 0.1122], ["Ga", 0.8333, 0.1667, 0.1122], ["N", 0.1667, 0.6667, 0.126], ["N", 0.3333, 1.0, 0.126], ["N", 0.1667, 0.1667, 0.126], ["N", 0.3333, 0.5, 0.126], ["N", 0.5, 0.8333, 0.126], ["N", 0.5, 0.3333, 0.126], ["N", 0.6667, 0.6667, 0.126], ["N", 0.8333, 1.0, 0.126], ["N", 0.6667, 0.1667, 0.126], ["N", 0.8333, 0.5, 0.126], ["N", 0.0, 0.8333, 0.126], ["N", 1.0, 0.3333, 0.126], ["Ga", 0.1667, 0.6667, 0.1683], ["Ga", 0.3333, 1.0, 0.1683], ["Ga", 0.1667, 0.1667, 0.1683], ["Ga", 0.3333, 0.5, 0.1683], ["Ga", 0.5, 0.8333, 0.1683], ["Ga", 0.5, 0.3333, 0.1683], ["Ga", 0.6667, 0.6667, 0.1683], ["Ga", 0.8333, 1.0, 0.1683], ["Ga", 0.6667, 0.1667, 0.1683], ["Ga", 0.8333, 0.5, 0.1683], ["Ga", 0.0, 0.8333, 0.1683], ["Ga", 1.0, 0.3333, 0.1683], ["N", 0.0, 0.5, 0.1821], ["N", 0.1667, 0.8333, 0.1821], ["N", 0.0, 0.0, 0.1821], ["N", 0.1667, 0.3333, 0.1821], ["N", 0.3333, 0.6667, 0.1821], ["N", 0.3333, 0.1667, 0.1821], ["N", 0.5, 0.5, 0.1821], ["N", 0.6667, 0.8333, 0.1821], ["N", 0.5, 0.0, 0.1821], ["N", 0.6667, 0.3333, 0.1821], ["N", 0.8333, 0.6667, 0.1821], ["N", 0.8333, 0.1667, 0.1821], ["Ga", 0.0, 0.5, 0.2244], ["Ga", 0.1667, 0.8333, 0.2244], ["Ga", 0.0, 0.0, 0.2244], ["Ga", 0.1667, 0.3333, 0.2244], ["Ga", 0.3333, 0.6667, 0.2244], ["Ga", 0.3333, 0.1667, 0.2244], ["Ga", 0.5, 0.5, 0.2244], ["Ga", 0.6667, 0.8333, 0.2244], ["Ga", 0.5, 0.0, 0.2244], ["Ga", 0.6667, 0.3333, 0.2244], ["Ga", 0.8333, 0.6667, 0.2244], ["Ga", 0.8333, 0.1667, 0.2244], ["N", 0.1667, 0.6667, 0.2382], ["N", 0.3333, 1.0, 0.2382], ["N", 0.1667, 0.1667, 0.2382], ["N", 0.3333, 0.5, 0.2382], ["N", 0.5, 0.8333, 0.2382], ["N", 0.5, 0.3333, 0.2382], ["N", 0.6667, 0.6667, 0.2382], ["N", 0.8333, 1.0, 0.2382], ["N", 0.6667, 0.1667, 0.2382], ["N", 0.8333, 0.5, 0.2382], ["N", 0.0, 0.8333, 0.2382], ["N", 1.0, 0.3333, 0.2382], ["H", 0.3333, 1.0, 0.2602], ["H", 0.1667, 0.1667, 0.2602], ["H", 0.3333, 0.5, 0.2602], ["H", 0.5, 0.8333, 0.2602], ["H", 0.6667, 0.6667, 0.2602], ["H", 0.6667, 0.1667, 0.2602], ["H", 0.8333, 0.5, 0.2602], ["H", 0.0, 0.8333, 0.2602], ["H", 1.0, 0.3333, 0.2602], ["O", 0.7244, 0.5838, 0.7953], ["O", 0.8112, 0.1144, 0.9607], ["O", 0.1645, 0.0542, 0.8031], ["O", 0.8923, 0.2068, 0.8991], ["O", 0.512, 0.0073, 0.6452], ["O", 0.0316, 0.0189, 0.6432], ["O", 0.1907, 0.5515, 0.8536], ["Ga", 0.427, 0.8316, 0.7795], ["Ga", 0.265, 0.3442, 0.7246], ["O", 0.8839, 0.3834, 0.8511], ["Ga", 0.8342, 0.4972, 0.9425], ["O", 0.1748, 0.2574, 0.908], ["Ga", 0.0153, 0.3704, 0.8801], ["O", 0.4539, 0.3518, 0.9107], ["O", 0.5935, 0.2271, 0.6903], ["O", 0.6231, 0.4543, 0.742], ["Ga", 0.5822, 0.8085, 0.8393], ["O", 0.231, 0.1977, 0.7502], ["O", 0.3792, 0.3868, 0.8593], ["Ga", 0.5178, 0.5181, 0.8863], ["Ga", 0.2447, 0.4926, 0.7824], ["Ga", 0.1912, 0.9088, 0.7902], ["Ga", 0.023, 0.5363, 0.7317], ["Ga", 0.533, 0.0143, 0.7273], ["O", 0.8054, 0.1812, 0.6479], ["Tm", 0.8821, 0.2437, 0.752], ["O", 0.8481, 0.9126, 0.8009], ["Tm", 0.042, 0.0096, 0.7329], ["O", 0.8687, 0.1668, 0.8006], ["O", 0.8467, 0.7918, 0.7467], ["O", 0.6829, 0.3998, 0.6424], ["O", 0.6182, 0.7065, 0.7167], ["O", 0.1324, 0.6762, 0.7033], ["O", 0.3033, 0.6538, 0.6461], ["Ga", 0.2847, 0.2247, 0.7872], ["Ga", 0.2462, 0.4151, 0.84], ["Ga", 0.5014, 0.3339, 0.9475], ["Ga", 0.263, 0.7138, 0.8314], ["Ga", 0.7454, 0.9836, 0.7835], ["O", 0.5025, 0.1573, 0.7445], ["O", 0.6964, 0.925, 0.9099], ["O", 0.8219, 0.6477, 0.9605], ["Tm", 0.0081, 0.0982, 0.8252], ["O", 0.8905, 0.6764, 0.8608], ["O", 0.686, 0.6262, 0.9057], ["Ga", 0.7501, 0.6306, 0.7249], ["Ga", 0.8143, 0.4928, 0.8699], ["O", 0.073, 0.2793, 0.8535], ["Ga", 0.6686, 0.0037, 0.6611], ["O", 0.6641, 0.8062, 0.9623], ["O", 0.2924, 0.6242, 0.9601], ["O", 0.7633, 0.5487, 0.6917], ["O", 0.3166, 0.5244, 0.6988], ["Ga", 0.0768, 0.9121, 0.9388], ["Ga", 0.4364, 0.6481, 0.7262], ["Ga", 0.9749, 0.8619, 0.6657], ["O", 0.4221, 0.7884, 0.8553], ["O", 0.5879, 0.1083, 0.8878], ["O", 0.6429, 0.058, 0.7632], ["O", 0.01, 0.7712, 0.8015], ["Tm", 0.2921, 0.4477, 0.9347], ["O", 0.382, 0.1591, 0.9608], ["O", 0.7464, 0.968, 0.8532], ["O", 0.157, 0.8989, 0.7495], ["Ga", 0.8018, 0.2704, 0.8194], ["O", 0.885, 0.9048, 0.695], ["Ga", 0.0393, 0.8151, 0.8416], ["O", 0.3819, 0.306, 0.7002], ["O", 0.2752, 0.7771, 0.9094], ["O", 0.8947, 0.3659, 0.715], ["Ga", 0.3474, 0.5214, 0.6607], ["O", 0.1476, 0.8092, 0.9576], ["Ga", 0.6802, 0.5533, 0.6586], ["O", 0.4709, 0.4719, 0.9624], ["O", 0.0061, 0.9514, 0.8554], ["Ga", 0.1615, 0.6474, 0.939], ["Ga", 0.2064, 0.8676, 0.7141], ["Ga", 0.3067, 0.6565, 0.8866], ["O", 0.2632, 0.6753, 0.7922], ["O", 0.5758, 0.8428, 0.7999], ["O", 0.866, 0.4779, 0.9058], ["O", 0.6726, 0.3557, 0.9596], ["O", 0.131, 0.9593, 0.6932], ["O", 0.3827, 0.9672, 0.7881], ["Ga", 0.4438, 0.093, 0.669], ["Ga", 0.522, 0.2956, 0.7193], ["O", 0.1796, 0.3072, 0.8011], ["Tm", 0.3896, 0.9993, 0.9154], ["O", 0.1348, 0.8081, 0.6467], ["O", 0.8513, 0.0312, 0.7462], ["O", 0.3834, 0.539, 0.813], ["O", 0.8381, 0.7108, 0.6435], ["Ga", 0.7279, 0.0665, 0.8844], ["O", 0.3481, 0.1519, 0.6464], ["O", 0.4676, 0.2827, 0.7972], ["O", 0.2129, 0.8444, 0.835], ["O", 0.5033, 0.9754, 0.9558], ["O", 0.9947, 0.5196, 0.9601], ["O", 0.2114, 0.0227, 0.9138], ["O", 0.3668, 0.117, 0.8717], ["O", 0.3563, 0.4974, 0.7516], ["O", 0.1404, 0.5016, 0.9088], ["Ga", 0.746, 0.7335, 0.9382], ["O", 0.6094, 0.1607, 0.8244], ["O", 0.9111, 0.8696, 0.9195], ["O", 0.6185, 0.6688, 0.8516], ["O", 0.3848, 0.9624, 0.6997], ["O", 0.1247, 0.3062, 0.9623], ["O", 0.6309, 0.3981, 0.857], ["O", 0.4207, 0.5987, 0.9016], ["Ga", 0.5431, 0.1996, 0.8587], ["Tm", 0.1899, 0.1765, 0.6711], ["Ga", 0.5357, 0.1556, 0.7852], ["Ga", 0.2875, 0.2007, 0.8921], ["Ga", 0.7557, 0.4749, 0.7698], ["Tm", 0.8081, 0.3561, 0.6734], ["O", 0.0804, 0.4447, 0.7587], ["O", 0.4373, 0.8081, 0.74], ["Ga", 0.8572, 0.7653, 0.7855], ["Tm", 0.5431, 0.4815, 0.8226], ["O", 0.9054, 0.5902, 0.747], ["O", 0.9965, 0.5025, 0.6476], ["Tm", 0.9898, 0.1417, 0.9336], ["O", 0.2151, 0.3511, 0.6451], ["O", 0.6618, 0.9989, 0.7015], ["O", 0.7649, 0.3246, 0.7822], ["O", 0.5121, 0.5354, 0.6455], ["Ga", 0.7457, 0.8981, 0.7163], ["Ga", 0.6546, 0.9577, 0.9459], ["O", 0.6671, 0.8546, 0.6461], ["Ga", 0.148, 0.6615, 0.6625], ["O", 0.0946, 0.2119, 0.7081], ["O", 0.0336, 0.0125, 0.964], ["Tm", 0.8108, 0.8175, 0.877]]}, "definitions": "The barrier for holes is the channel's valence edge less the insulator's, and that for electrons is the insulator's conduction edge less the channel's. By our own rule, the glass's valence edge passes over one filled level for every 20 anions, which in oxides usually puts it 0.2 to 0.7 eV under the highest, and with nitrogen can put it further. Its conduction edge passes over up to as many empty levels that are spread over fewer than ten atoms.", "run_times": ["r²SCAN and HSE06 on the channel's crystal in our DFT code (4 atoms): 11 s on 16 vCPUs (Intel Xeon).", "melt, quench and vibrations of the glass with PET-MAD, 6 runs (115 atoms): 1,318 to 2,578 s each on 4 vCPUs (AMD EPYC, Intel Xeon).", "r²SCAN relaxation of the glass in our DFT code, 6 runs (115 atoms): 216 to 492 s each on 16 vCPUs (Intel Xeon).", "levels of the glass in our DFT code, once with HSE06 and twice with dielectric-dependent PBE0, 6 runs (115 atoms): 475 to 921 s each on 16 vCPUs (Intel Xeon).", "melt and quench of the insulator on the channel with PET-MAD, 10 runs (302 atoms): 955 to 1,987 s each on 16 vCPUs (AMD EPYC, Intel Xeon).", "r²SCAN relaxation of the stack in our DFT code, 10 runs (392 atoms): 526 to 2,134 s each on 16 vCPUs (Intel Xeon)."]}